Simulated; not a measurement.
{"what": "Decomposition of CH2CHCHCHCCH in the gas", "formula": "C6H6", "about": "The first step by which one uncharged molecule falls into two, in the gas, which competes with atomic layer deposition. Routes of several steps, chains of radicals, reactions between molecules and those on surfaces weren't searched, and any of them can be far faster. The molecule is a precursor, a co-reactant or a possible by-product of a cycle that deposits a conductor, and may never have been made. Formulas show which atoms are joined, and no multiple bonds.", "method": {"program": "The DFT code, in Gaussian basis sets, with all electrons and scalar relativity (X2C), but for the values that are marked as in plane waves.", "search": "The learned potential OrbMol-v2 searched each species' shapes, conformers and spins. It also ranked the breaking of every bond outside a ring, and the usual eliminations, in which an atom or group moves through a ring of up to six to another that then leaves. It sought the saddles of up to six with low products. DFT followed the loss of each ligand from a metal, and what the potential found likeliest of the rest. Retro-ene steps, those that break two bonds of a ring, and most within one alkyl group weren't searched.", "structures": "The lowest few forms of each low spin, and the saddles, were relaxed in PBE0-D3(BJ), which also gave the harmonic vibrations. That used x2c-TZVPPall on C and H, and the energies' basis on other atoms.", "energies": "Single points on those structures, each with a search for lower electronic states, in x2c-TZVPPall (quadruple zeta from K on) with added diffuse functions, and with no counterpoise correction. Open shells are unrestricted, and so is a singlet where that lowers it. Each species has the spin that is lowest in ωB97M-V, which is the main method, and a saddle has the molecule's. ωB97M(2) is a double hybrid, which can fail badly for a partly filled d shell.", "CCSD(T)": "On restricted Hartree–Fock orbitals, in x2c-TZVPPall, plus MP2's change on going to x2c-QZVPPall with added diffuse functions. Hf to Hg instead have cc-pwCVTZ-PP and cc-pwCVQZ-PP, with core potentials. The valence is correlated, with any shells just under it. It isn't extrapolated to a complete basis.", "plane_waves": "Four functionals that are used on metals' surfaces are shown for comparison, and enter no rate. They are PAW single points on the same structures and spins, with 10 Å or more between periodic images, and cutoffs centred on 510 or 570 eV. RPBE has no dispersion, and optB88-vdW is close kin to rev-vdW-DF2, so their agreement shows little.", "thermal_terms": "An ideal gas of rigid rotors with unscaled harmonic vibrations, in one conformer. The entropy of modes under about 100 cm⁻¹ is damped by Grimme's formula. All the methods share these terms, and the spin–orbit shift.", "charges_and_bond_orders": "Intrinsic charges come from the DFT code's own form of intrinsic atomic orbitals, and bond orders are Wiberg–Mayer indices in similar orbitals.", "rates": "A channel with a saddle has transition-state theory's rate, with no tunnelling. One without is a rough ceiling, as no path was calculated: the equilibrium constant, times the rate at which its products would rejoin at every collision of hard spheres 5 Å across. That ceiling and kT/h cap every channel. A barrier to rejoining, a change of spin or the need to line up can make the real rate lower by powers of ten. Each is then slowed to 100 Pa of N2 by Lindemann and Hinshelwood's formula, with strong collisions and harmonic states. They're forward rates alone, and an error of 10 kJ/mol changes one 8-fold at 300 °C. The shared entropies' error can be tenfold too, and isn't in the spread."}, "check_against_measurements": "On 36 measured main-group bond enthalpies (nearly all to H, halogens or alkyls, and none of them to Ga or In), ωB97M-V is off by a mean of 10 kJ/mol (3.1%), and passes the marks that were set beforehand. Against 5 measured rates of silanes' and aluminium alkyls' eliminations at high pressure, the rates were off by a mean factor of 18.1 in ωB97M-V, 19.8 in PBE0-D3(BJ) and 86.0 in r²SCAN-D4. As free-energy barriers, in ωB97M-V, 8 differences between them of over 0.2 eV (0.68 on average) were 29% off, and 100% had the right sign. So ωB97M-V missed our pass mark (tenfold, with differences under 50% off and 85% right in sign). No transition metal's rate was checked, nor the slowing at low pressure.", "searched": {"starts_of_the_molecule": 40, "channels_ranked_by_the_learned_potential": 13, "saddles_sought": 3, "saddles_that_it_found": 1}, "doubts": ["A molecule with a ring or a multiple bond often falls apart fastest by a shift of hydrogen, a retro-ene step or its ring's opening, which the total lacks.", "Some of these results are doubtful; see the notes after them."], "channels": [{"reaction": "CH2CHCHCHCCH → CH2CCHCHCCH + H", "how": "a covalent bond breaks", "products_less_the_molecule": {"enthalpy_at_298_K_kJ_per_mol": {"ωB97M-V": 394.0, "PBE0-D3(BJ)": 379.2, "r²SCAN-D4": 370.8, "ωB97M(2)": 404.8, "CCSD(T)": 406.9}, "agreement": "They agree on its sign, and span 36 kJ/mol, or 9% of ωB97M-V's.", "the_same_in_plane_waves": {"rev-vdW-DF2": 384.7, "r²SCAN+rVV10": 371.2, "optB88-vdW": 382.5, "RPBE": 360.1}, "PBE0-D3(BJ)_entropy_at_298_K_and_1_bar_J_per_mol_K": 123}, "ceiling_on_the_forward_rate_at_300_°C": {"log10_per_s_in_100_Pa_of_N2": {"ωB97M-V": -18.8, "PBE0-D3(BJ)": -17.5, "r²SCAN-D4": -16.7, "ωB97M(2)": -19.8, "CCSD(T)": -20.0}, "in_ωB97M-V": {"at_high_pressure": {"log10_per_s": -18.8, "Arrhenius_energy_kJ_per_mol": 396, "log10_of_the_prefactor_per_s": 17.3}, "log10_of_the_share_of_10_Pa_of_this_reactant_that_this_step_alone_would_split_at_equilibrium": -12.7}}}, {"reaction": "CH2CHCHCHCCH → CH2CHCHCCCH + H", "how": "a covalent bond breaks", "products_less_the_molecule": {"enthalpy_at_298_K_kJ_per_mol": {"ωB97M-V": 425.0, "PBE0-D3(BJ)": 400.0, "r²SCAN-D4": 385.8, "ωB97M(2)": 432.3, "CCSD(T)": 429.1}, "agreement": "They agree on its sign, and span 47 kJ/mol, or 11% of ωB97M-V's.", "the_same_in_plane_waves": {"rev-vdW-DF2": 400.2, "r²SCAN+rVV10": 386.4, "optB88-vdW": 397.3, "RPBE": 375.3}, "PBE0-D3(BJ)_entropy_at_298_K_and_1_bar_J_per_mol_K": 129}, "ceiling_on_the_forward_rate_at_300_°C": {"log10_per_s_in_100_Pa_of_N2": {"ωB97M-V": -21.4, "PBE0-D3(BJ)": -19.1, "r²SCAN-D4": -17.8, "ωB97M(2)": -22.1, "CCSD(T)": -21.8}, "in_ωB97M-V": {"at_high_pressure": {"log10_per_s": -21.4, "Arrhenius_energy_kJ_per_mol": 426, "log10_of_the_prefactor_per_s": 17.4}, "log10_of_the_share_of_10_Pa_of_this_reactant_that_this_step_alone_would_split_at_equilibrium": -14.0}}}, {"reaction": "CH2CHCHCHCCH → CH2CHCCCCH + H2", "how": "an elimination", "products_less_the_molecule": {"enthalpy_at_298_K_kJ_per_mol": {"ωB97M-V": 180.1, "PBE0-D3(BJ)": 187.4, "r²SCAN-D4": 171.0, "ωB97M(2)": 174.0, "CCSD(T)": 172.4}, "agreement": "They agree on its sign, and span 16 kJ/mol, or 9% of ωB97M-V's.", "the_same_in_plane_waves": {"rev-vdW-DF2": 157.3, "r²SCAN+rVV10": 172.3, "optB88-vdW": 153.8, "RPBE": 145.3}, "PBE0-D3(BJ)_entropy_at_298_K_and_1_bar_J_per_mol_K": 126}, "saddle": "In 48 tries the learned potential found no saddle that joins these, which doesn't show that there is none. It has no rate."}, {"reaction": "CH2CHCHCHCCH → CHCCHCHCCH + H2", "how": "an elimination", "products_less_the_molecule": {"enthalpy_at_298_K_kJ_per_mol": {"ωB97M-V": 188.0, "PBE0-D3(BJ)": 204.7, "r²SCAN-D4": 192.5, "ωB97M(2)": 184.3, "CCSD(T)": 182.2}, "agreement": "They agree on its sign, and span 22 kJ/mol, or 12% of ωB97M-V's.", "the_same_in_plane_waves": {"rev-vdW-DF2": 178.4, "r²SCAN+rVV10": 193.3, "optB88-vdW": 175.1, "RPBE": 168.8}, "PBE0-D3(BJ)_entropy_at_298_K_and_1_bar_J_per_mol_K": 120}, "saddle": "In 48 tries the learned potential found no saddle that joins these, which doesn't show that there is none. It has no rate."}], "these_channels_together": {"conditions": "10 Pa of the vapour in 100 Pa of N2. In ωB97M-V at 300 °C the fastest is CH2CHCHCHCCH → CH2CCHCHCCH + H, which has only a ceiling. It's for single molecules, with no oligomer counted.", "fastest_of_them_at_300_°C": "the same in every method", "log10_of_the_ceiling_on_the_forward_rate_per_s": {"100 °C": {"ωB97M-V": -38.1, "PBE0-D3(BJ)": -36.0, "r²SCAN-D4": -34.8, "ωB97M(2)": -39.6, "CCSD(T)": -39.9}, "200 °C": {"ωB97M-V": -26.4, "PBE0-D3(BJ)": -24.8, "r²SCAN-D4": -23.9, "ωB97M(2)": -27.6, "CCSD(T)": -27.9}, "300 °C": {"ωB97M-V": -18.8, "PBE0-D3(BJ)": -17.5, "r²SCAN-D4": -16.7, "ωB97M(2)": -19.8, "CCSD(T)": -20.0}, "400 °C": {"ωB97M-V": -13.4, "PBE0-D3(BJ)": -12.3, "r²SCAN-D4": -11.6, "ωB97M(2)": -14.3, "CCSD(T)": -14.4}}, "spread_across_methods_in_powers_of_ten": {"100 °C": 5.1, "200 °C": 4.0, "300 °C": 3.3, "400 °C": 2.8}, "°C_at_which_the_ceiling_on_the_forward_rate_reaches_0.01_per_s": {"ωB97M-V": 795, "PBE0-D3(BJ)": 755, "r²SCAN-D4": 730, "ωB97M(2)": "over 800", "CCSD(T)": "over 800"}, "°C_at_which_CH2CHCHCHCCH → CH2CCHCHCCH + H_alone_would_split_1%_of_10_Pa_of_its_reactant_at_equilibrium": {"ωB97M-V": "over 800", "PBE0-D3(BJ)": "over 800", "r²SCAN-D4": "over 800", "ωB97M(2)": "over 800", "CCSD(T)": "over 800"}}, "species": [{"species": "CH2CHCHCHCCH", "spin_in_ωB97M-V": "singlet", "in_PBE0-D3(BJ)": {"bond_lengths_Å": {"C–H": [1.06, 1.08, 1.09], "C–C": [1.2, 1.33, 1.34, 1.41, 1.44]}, "dipole_moment_D": 0.59, "highest_filled_level_eV": -6.6, "orbital_gap_eV": 5.01, "zero_point_energy_kJ_per_mol": 250.1, "entropy_at_298_K_J_per_mol_K": 327, "atoms_Å": "C 0.000 0.000 0.000; H 0.187 -1.039 0.130; C -0.209 1.177 -0.145; C -0.480 2.550 -0.338; H -1.279 2.788 -1.032; C 0.178 3.551 0.274; H -0.118 4.570 0.047; C 1.255 3.377 1.216; H 1.548 2.355 1.439; C 1.886 4.394 1.804; H 2.692 4.231 2.507; H 1.611 5.423 1.596"}}, {"species": "CH2CCHCHCCH", "spin_in_ωB97M-V": "doublet", "in_PBE0-D3(BJ)": {"bond_lengths_Å": {"C–H": [1.06, 1.08, 1.09], "C–C": [1.21, 1.29, 1.33, 1.38, 1.41]}, "atoms_Å": "C 0.000 0.000 0.000; H -0.597 -0.724 -0.500; C 0.681 0.826 0.571; C 1.467 1.766 1.214; H 2.465 1.950 0.833; C 1.025 2.493 2.342; H 0.022 2.296 2.711; C 1.755 3.402 2.981; C 2.465 4.288 3.605; H 2.442 5.337 3.322; H 3.111 4.015 4.436"}}, {"species": "H", "spin_in_ωB97M-V": "doublet"}, {"species": "CH2CHCHCCCH", "spin_in_ωB97M-V": "doublet", "in_PBE0-D3(BJ)": {"bond_lengths_Å": {"C–H": [1.06, 1.08, 1.09], "C–C": [1.23, 1.31, 1.33, 1.45]}, "atoms_Å": "C 0.000 0.000 0.000; H 0.295 0.993 -0.238; C -0.344 -1.150 0.278; C -0.692 -2.382 0.561; C -1.122 -3.578 0.897; H -2.026 -3.660 1.505; C -0.482 -4.823 0.524; H 0.417 -4.746 -0.078; C -0.947 -6.020 0.886; H -1.844 -6.117 1.487; H -0.445 -6.932 0.592"}}, {"species": "CH2CHCCCCH", "spin_in_ωB97M-V": "singlet", "in_PBE0-D3(BJ)": {"bond_lengths_Å": {"C–H": [1.06, 1.08, 1.09], "C–C": [1.21, 1.33, 1.36, 1.41]}, "atoms_Å": "C 0.000 0.000 0.000; H -0.196 0.964 -0.403; C 0.222 -1.094 0.457; C 0.472 -2.326 0.973; C 0.695 -3.428 1.424; C 0.951 -4.696 1.987; H 0.934 -4.748 3.072; C 1.205 -5.794 1.274; H 1.394 -6.739 1.765; H 1.229 -5.771 0.192"}}, {"species": "H2", "spin_in_ωB97M-V": "singlet", "in_PBE0-D3(BJ)": {"bond_lengths_Å": {"H–H": [0.74]}, "atoms_Å": "H 0.000 0.000 0.000; H -0.017 0.678 -0.309"}}, {"species": "CHCCHCHCCH", "spin_in_ωB97M-V": "singlet", "in_PBE0-D3(BJ)": {"bond_lengths_Å": {"C–H": [1.06, 1.08], "C–C": [1.2, 1.34, 1.41]}, "atoms_Å": "C 0.000 0.000 0.000; H 0.008 1.048 0.182; C -0.011 -1.184 -0.215; C -0.016 -2.578 -0.429; H 0.142 -3.212 0.437; C -0.205 -3.142 -1.634; H -0.362 -2.509 -2.501; C -0.210 -4.537 -1.848; C -0.220 -5.721 -2.063; H -0.228 -6.768 -2.246"}}], "relaxed_again_in_plane_waves": {"method": "From the same search, relaxed in rev-vdW-DF2 with the spin held, and with vibrations by finite differences. Its entropy is harmonic, at 1 bar, with softer modes raised to 50 cm⁻¹.", "species": [{"species": "CH2CHCHCHCCH", "in_rev-vdW-DF2": {"spin": "singlet", "entropy_at_298_K_J_per_mol_K": 331, "wavenumbers_cm⁻¹_(imaginary_as_negative)": "128 132 205 297 433 453 538 572 622 644 843 892 930 936 1002 1024 1170 1244 1273 1288 1409 1586 1624 2120 3034 3040 3054 3061 3144 3385"}}]}, "notes_on_the_results": {"doubts": ["The total lacks CH2CHCHCHCCH → CH2CHCCCCH + H2, which has no rate but may be faster.", "The total lacks CH2CHCHCHCCH → CHCCHCHCCH + H2, which has no rate but may be faster."]}, "run_times": ["search over shapes, conformers and spins, with the learned potential OrbMol-v2, 6 runs (2 to 12 atoms): 13 to 55 s each on 4 vCPUs (AMD EPYC).", "rev-vdW-DF2 relaxations and vibrations in plane waves, in the DFT code (12 atoms): 1,213 s on 8 vCPUs (AMD EPYC).", "single points in four functionals in plane waves, in the DFT code, in which at least one calculation stopped for want of memory, 4 runs (10 to 12 atoms): 70 to 110 s each on 8 vCPUs (AMD EPYC).", "single points in four functionals in plane waves, in the DFT code, 4 runs (10 to 12 atoms): 109 to 139 s each on 16 vCPUs (AMD EPYC).", "PBE0-D3(BJ) relaxations and vibrations, in the DFT code, 7 runs (1 to 12 atoms): 3 to 86 s each on 4 vCPUs (AMD EPYC).", "single points in four functionals, with PBE0's charges and bond orders, in the DFT code, 7 runs (1 to 12 atoms): 4 to 79 s each on 4 vCPUs (AMD EPYC).", "survey of the ways to fall apart, with the learned potential OrbMol-v2 (12 atoms): 43 s on 4 vCPUs (Intel Xeon).", "CCSD(T) in a triple-zeta basis, and MP2 in a quadruple-zeta one, in the DFT code, 3 runs (11 to 12 atoms): 35 to 161 s each on 16 vCPUs (AMD EPYC).", "single points in four functionals in plane waves, in the DFT code, 4 runs (1 to 12 atoms): 44 to 220 s each on 8 vCPUs (AMD EPYC).", "CCSD(T) in a triple-zeta basis, and MP2 in a quadruple-zeta one, in the DFT code, 2 runs (1 to 2 atoms): 2 to 3 s each on 4 vCPUs (AMD EPYC).", "search for a saddle point, with the learned potential OrbMol-v2, 3 runs (12 atoms): 219 to 236 s each on 4 vCPUs (AMD EPYC).", "CCSD(T) in a triple-zeta basis, and MP2 in a quadruple-zeta one, in the DFT code, 2 runs (10 atoms): 39 to 51 s each on 8 vCPUs (AMD EPYC)."]}